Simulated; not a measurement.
{"formula": "Sr2NbO3N", "space_group": "Cmcm", "property": "infrared spectrum", "method": {"name": "r²SCAN, from the harmonic vibrations at Γ and the Born charges", "program": "dft", "known_error": "In our tests of r²SCAN on 200 measured infrared and Raman lines of 41 crystals, half of the frequencies were within 1.6% and nine in ten within 7%, soft ones worst, but no intensity was compared with a measurement."}, "notes": ["By symmetry, the optical modes are 5Ag + 5B1g + 2B2g + 3B3g, seen in Raman spectra alone; 6B1u + 8B2u + 6B3u, seen in infrared spectra alone; and 4Au, seen in neither.", "Only a few kinds of bond are examined in naming a mode's motion, so it may also stretch others.", "The lines are at their harmonic, transverse frequencies, and a negative one is imaginary. Stability away from Γ wasn't calculated. Intensities are areas, averaged over directions and for a mole of the formula as it's written. A relative one has the largest as 100, and is null where symmetry forbids the line. Brackets give the direction of the field that is absorbed. Only the main shares of the kinetic energy are given."], "caution": "Some of these results are doubtful; see the notes after them.", "structure": {"cell": {"a": 12.493, "b": 5.794, "c": 5.724}, "sites": [["Sr", "8g", 0.144, 0.2265, 0.25], ["Nb", "4c", 0, 0.7305, 0.25], ["O", "4a", 0, 0, 0], ["O", "8g", 0.1609, 0.7747, 0.25], ["N", "4b", 0, 0.5, 0]], "relaxed_in": "r²SCAN", "starting_structure": "a calculated one from the Open Quantum Materials Database"}, "values": {"infrared_active_lines": 20, "strongest_line_cm-1": null, "as_calculated_for_the_unstable_structure": {"strongest_line_cm-1": null, "its_intensity_km_per_mol": null, "total_intensity_km_per_mol": 14865, "highest_polar_longitudinal_frequency_cm-1": 990, "lines": [{"frequency_cm-1": -137, "symmetry": "B1u (∥ c)", "relative_intensity": 100, "raman_active": false, "kinetic_energy": "O 43%, Nb 35%, N 22%"}, {"frequency_cm-1": -70, "symmetry": "Au", "relative_intensity": null, "raman_active": false, "kinetic_energy": "O 68%, Sr 23%"}, {"frequency_cm-1": 100, "symmetry": "B2g", "relative_intensity": null, "raman_active": true, "kinetic_energy": "Sr 96%"}, {"frequency_cm-1": 100, "symmetry": "B3g", "relative_intensity": null, "raman_active": true, "kinetic_energy": "Sr 87%"}, {"frequency_cm-1": 103, "symmetry": "B1u (∥ c)", "relative_intensity": 0, "raman_active": false, "kinetic_energy": "O 47%, Sr 33%, Nb 20%"}, {"frequency_cm-1": 112, "symmetry": "Ag", "relative_intensity": null, "raman_active": true, "kinetic_energy": "Sr 95%"}, {"frequency_cm-1": 116, "symmetry": "B3u (∥ a)", "relative_intensity": 0, "raman_active": false, "kinetic_energy": "Sr 66%, O 28%"}, {"frequency_cm-1": 119, "symmetry": "B1g", "relative_intensity": null, "raman_active": true, "kinetic_energy": "Sr 99%"}, {"frequency_cm-1": 136, "symmetry": "B1g", "relative_intensity": null, "raman_active": true, "kinetic_energy": "Sr 87%"}, {"frequency_cm-1": 137, "symmetry": "Au", "relative_intensity": null, "raman_active": false, "kinetic_energy": "Sr 77%, O 18%"}, {"frequency_cm-1": 143, "symmetry": "B1u (∥ c)", "relative_intensity": 0, "raman_active": false, "kinetic_energy": "O 49%, N 49%"}, {"frequency_cm-1": 154, "symmetry": "B2u (∥ b)", "relative_intensity": 13, "raman_active": false, "kinetic_energy": "Sr 48%, O 35%"}, {"frequency_cm-1": 165, "symmetry": "B2u (∥ b)", "relative_intensity": 6, "raman_active": false, "kinetic_energy": "Sr 67%, Nb 28%"}, {"frequency_cm-1": 185, "symmetry": "B3u (∥ a)", "relative_intensity": 2, "raman_active": false, "kinetic_energy": "Sr 43%, Nb 22%, N 19%"}, {"frequency_cm-1": 187, "symmetry": "B2u (∥ b)", "relative_intensity": 33, "raman_active": false, "kinetic_energy": "O 39%, Sr 30%, Nb 29%"}, {"frequency_cm-1": 202, "symmetry": "Ag", "relative_intensity": null, "raman_active": true, "kinetic_energy": "Sr 96%"}, {"frequency_cm-1": 206, "symmetry": "B3u (∥ a)", "relative_intensity": 4, "raman_active": false, "kinetic_energy": "O 52%, Sr 36%"}, {"frequency_cm-1": 206, "symmetry": "B1u (∥ c)", "relative_intensity": 2, "raman_active": false, "kinetic_energy": "O 46%, N 25%, Nb 16%"}, {"frequency_cm-1": 225, "symmetry": "Ag", "relative_intensity": null, "raman_active": true, "kinetic_energy": "O 76%, Nb 20%"}, {"frequency_cm-1": 230, "symmetry": "B1g", "relative_intensity": null, "raman_active": true, "kinetic_energy": "Nb 80%"}, {"frequency_cm-1": 240, "symmetry": "B3g", "relative_intensity": null, "raman_active": true, "kinetic_energy": "O 66%, Nb 29%"}, {"frequency_cm-1": 252, "symmetry": "B2u (∥ b)", "relative_intensity": 8, "raman_active": false, "kinetic_energy": "O 73%, N 26%"}, {"frequency_cm-1": 255, "symmetry": "B2g", "relative_intensity": null, "raman_active": true, "kinetic_energy": "O 96%"}, {"frequency_cm-1": 284, "symmetry": "B1g", "relative_intensity": null, "raman_active": true, "kinetic_energy": "O 98%"}, {"frequency_cm-1": 288, "symmetry": "Au", "relative_intensity": null, "raman_active": false, "kinetic_energy": "N 62%, O 38%"}, {"frequency_cm-1": 365, "symmetry": "B3u (∥ a)", "relative_intensity": 35, "raman_active": false, "kinetic_energy": "Nb 38%, O 37%, N 25%", "motion": "stretches Nb–O"}, {"frequency_cm-1": 384, "symmetry": "Ag", "relative_intensity": null, "raman_active": true, "kinetic_energy": "Nb 73%, O 23%"}, {"frequency_cm-1": 387, "symmetry": "B3g", "relative_intensity": null, "raman_active": true, "kinetic_energy": "Nb 70%, O 23%"}, {"frequency_cm-1": 405, "symmetry": "Au", "relative_intensity": null, "raman_active": false, "kinetic_energy": "O 76%, N 24%"}, {"frequency_cm-1": 419, "symmetry": "B3u (∥ a)", "relative_intensity": 0, "raman_active": false, "kinetic_energy": "O 65%, N 34%"}, {"frequency_cm-1": 467, "symmetry": "B2u (∥ b)", "relative_intensity": 3, "raman_active": false, "kinetic_energy": "O 61%, N 38%"}, {"frequency_cm-1": 477, "symmetry": "B1g", "relative_intensity": null, "raman_active": true, "kinetic_energy": "O 93%", "motion": "stretches Nb–O"}, {"frequency_cm-1": 489, "symmetry": "B1u (∥ c)", "relative_intensity": 0, "raman_active": false, "kinetic_energy": "O 92%", "motion": "stretches Nb–O"}, {"frequency_cm-1": 493, "symmetry": "B3u (∥ a)", "relative_intensity": 12, "raman_active": false, "kinetic_energy": "O 87%", "motion": "stretches Nb–O"}, {"frequency_cm-1": 495, "symmetry": "B2u (∥ b)", "relative_intensity": 2, "raman_active": false, "kinetic_energy": "O 93%", "motion": "stretches Nb–O"}, {"frequency_cm-1": 544, "symmetry": "B2u (∥ b)", "relative_intensity": 14, "raman_active": false, "kinetic_energy": "O 63%, N 37%", "motion": "stretches Nb–O"}, {"frequency_cm-1": 578, "symmetry": "B1u (∥ c)", "relative_intensity": 59, "raman_active": false, "kinetic_energy": "N 92%", "motion": "stretches Nb–N"}, {"frequency_cm-1": 607, "symmetry": "Ag", "relative_intensity": null, "raman_active": true, "kinetic_energy": "O 99%", "motion": "stretches Nb–O"}, {"frequency_cm-1": 957, "symmetry": "B2u (∥ b)", "relative_intensity": 9, "raman_active": false, "kinetic_energy": "N 82%, O 17%", "motion": "stretches Nb–N"}]}}, "ground_state": {"method": "r²SCAN", "program": "dft", "energy_above_hull_meV_per_atom": 0, "magnetic_order": "none"}, "notes_on_the_results": {"notes": ["The mode at 137i cm⁻¹ would give the strongest line if its frequency were real. No line or strength counts as a value, since the structure is unstable.", "The Born charges, as means over directions and each element's atoms, are 2.43 for Sr, 8.03 for Nb, −2.82 for O and −4.44 for N. A line's dipole needn't follow from the mean Born charges, since their principal values run from 5.31 to 10.72 for Nb, from −5.36 to −1.62 for O and from −9.60 to −1.43 for N.", "An imaginary frequency means that in r²SCAN the crystal would distort along that vibration. Moving the atoms along the vibration at 137i cm⁻¹ would lower the space group to Cmc2_1.", "The remaining notes are on the crystal's structure and ground state.", "At its size, the gap in r²SCAN is typically 20 to 40% too narrow, by our tests, and can be under half the real one."]}, "run_times": {"this_property": ["r²SCAN DFPT Γ-point phonons, permittivity and Born charges with their ground state (14 atoms, 120 k-points, 675-point k-mesh for the density and further k-points of its own for the field's response): 2.3 min on 16 vCPUs (AMD EPYC)."]}}